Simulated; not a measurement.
{"subject": "Segregation of Al in place of Si to the coherent interface of C54 TiSi2(001) with O-terminated α-quartz SiO2(0001)", "series": ["Guests in place of Si at the coherent interface of C54 TiSi2(001) with O-terminated α-quartz SiO2(0001), in which the guest changes", "Al in place of Si at the interfaces of TiSi2 (C54), in which the other material or the faces that meet changes"], "method": "Plane-wave PAW r²SCAN, at a cutoff of 540 eV, with no spin–orbit coupling, zero-point energy or entropy. The periodic cell has 108 sites and one guest for every 0.59 nm² of the interface, 8.2 Å from its images. Its size is fixed, and its second interface, whose atoms are held, is 12.8 Å away across the TiSi2. The learned potential PET-MAD proposed forms at the interface from 64 starts. r²SCAN relaxed 8 of those forms, mostly the likeliest to be lowest. The perfect crystal, in a cell of 96 sites, was searched likewise. Throughout, the perfect crystal included, the guest replaces one Si atom. It may prefer another sort of site, which isn't compared here. A guest beside a vacancy wasn't tried, and a large one may lie lower there. Nor was it tried on the sites of the SiO2 or inside that, where it may lie lower. Relaxations ran to 0.015 eV/Å, looser than the program's default, on 6 k-points with a Gaussian smearing of 0.25 eV. Each energy is a single point on 41 k-points, at a smearing of 0.15 eV, with a search for lower electronic states, extrapolated to no smearing. In those the program solves a few k-points and interpolates to the rest, which isn't its default, and the search's trials take a coarser mesh. The other cells' meshes are about as dense. The other methods are such single points on r²SCAN's lowest structures, scaled to their own volume of TiSi2: PBEsol (510 eV, lengths × 0.996) and RPBE (510 eV, lengths × 1.0114). Neighbours are an element's atoms up to 1.25 times as far as its nearest. A Bader charge is left out where the program warned that the basins are ill-defined. A segregation energy is a form's energy less that of the guest's lowest form in the perfect crystal, so a negative one means that the interface binds it. Whether the guest would dissolve or precipitate isn't tested.", "known_errors": "In our tests on 6 cases at interfaces, twice the area moved the lowest segregation energy by 0.04 eV on average (8% of the mean size, and at most 0.11 eV), and the change in the work of separation by 0.07 eV on average (8% of the mean size, and at most 0.18 eV). Harder searches on other potentials found a form over 0.05 eV lower, in the bulk or at the interface, in none of 20 random cases, and on the faces in 4 of 20. None of those tests had a compound wire or SiO2. ", "lab_check": "Too few measurements could be compared to pass or fail our segregation energies at interfaces. Against the only one, a loosely measured enthalpy at Al's interface with Al₂O₃, r²SCAN bound the guest too weakly, by 57% of the measured size.", "clean_interface": {"method": "r²SCAN", "surface_cells_of_wire_and_partner": [1, 1], "angle_between_their_shortest_lattice_vectors_deg": 0.1, "wire_strain_percent": 0, "partner_principal_strains_percent": [-2.9, -3.4], "wire_thickness_A": 12.8, "partner_thickness_A": 11.4, "wire_atoms_in_a_full_layer": 9, "wire_atoms_added_at_the_interface": -6, "wires_outer_layers": [{"atoms": 3, "spacing_from_the_partners_first_layer_A": 0.36}, {"atoms": 9, "spacing_from_the_partners_first_layer_A": 2.23}], "pairs_across_the_interface": {"Si-O": {"shortest_A": 1.65, "within_2.12_A": {"pairs_per_nm2": 6.8, "mean_A": 1.7}}, "Si-Si": {"shortest_A": 2.88}, "Ti-O": {"shortest_A": 1.94, "within_2.71_A": {"pairs_per_nm2": 11.9, "mean_A": 2.22}}, "Ti-Si": {"shortest_A": 2.91, "within_3.25_A": {"pairs_per_nm2": 3.4, "mean_A": 3.07}}}, "work_of_separation_J_m2": 6.42, "parted_face": "The faces keep the interface's own arrangement or number of atoms, so they aren't both perfect.", "work_of_adhesion_against_a_perfect_face_J_m2": 6.09, "work_of_parting_one_layer_within_the_wire_J_m2": 3.26, "bonds_that_the_partners_bare_face_formed_A": {"O-O": [1.61, 1.61, 1.61]}, "found_by": "learned potentials' searches over translations and the number of the wire's formula units, with the lowest forms relaxed in r²SCAN. The orientation and termination were chosen, and the interface was kept sharp."}, "in_the_perfect_crystal": [{"form": "in place of Si", "r²SCAN": {"site_without_the_guest": {"neighbours": "5 Si at a mean 2.66 Å and 5 Ti at a mean 2.67 Å", "Voronoi_volume_A3": 13.9}, "guest_to_neighbours_A": {"Si": [2.55, 2.55, 2.71, 2.73, 2.74, 3.14, 3.14, 3.16, 3.17], "Ti": [2.6, 2.61, 2.79, 2.79, 2.81]}, "guest_Voronoi_volume_A3": 14.2, "largest_move_of_the_host_A": 0.07, "guest_Bader_charge_e": 0.98, "guest_Hirshfeld_moment_muB": 0.0}, "PBEsol": {"guest_Hirshfeld_moment_muB": 0.0}, "RPBE": {"guest_Hirshfeld_moment_muB": 0.0}}], "at_the_interface": [{"form": "in place of Si, 1.2 Å from the plane, towards the SiO2", "such_places_per_nm2": 1.7, "r²SCAN": {"site_without_the_guest": {"neighbours": "2 O at a mean 1.70 Å", "Voronoi_volume_A3": 12.3}, "guest_off_that_site_A": 1.31, "guest_to_neighbours_A": {"O": [1.77, 1.82, 1.99, 2.15]}, "guest_Voronoi_volume_A3": 11.2, "largest_move_of_the_host_A": 0.49, "guest_Bader_charge_e": 2.44, "guest_Hirshfeld_moment_muB": 0.0, "segregation_energy_eV": -1.67}, "PBEsol": {"guest_Hirshfeld_moment_muB": 0.0}, "RPBE": {"guest_Hirshfeld_moment_muB": 0.0}}, {"form": "in place of Si, 0.5 Å from the plane, towards the SiO2 (the tightest site)", "such_places_per_nm2": 1.7, "r²SCAN": {"site_without_the_guest": {"neighbours": "2 O at a mean 1.71 Å", "Voronoi_volume_A3": 11.6}, "guest_to_neighbours_A": {"O": [1.7, 1.78]}, "guest_Voronoi_volume_A3": 12.9, "largest_move_of_the_host_A": 0.19, "guest_Bader_charge_e": 2.35, "guest_Hirshfeld_moment_muB": 0.0, "segregation_energy_eV": -1.35}}, {"form": "in place of Si, 1.4 Å from the plane (the roomiest site)", "such_places_per_nm2": 1.7, "r²SCAN": {"site_without_the_guest": {"neighbours": "4 Si at a mean 2.64 Å and 4 Ti at a mean 2.71 Å", "Voronoi_volume_A3": 18.2}, "guest_to_neighbours_A": {"Si": [2.54, 2.55, 2.64, 2.74, 3.07], "Ti": [2.64, 2.74, 2.9, 2.91], "O": [3.44, 3.79, 3.81, 3.86, 4.24]}, "guest_Voronoi_volume_A3": 18.7, "largest_move_of_the_host_A": 0.2, "guest_Hirshfeld_moment_muB": 0.0, "segregation_energy_eV": -0.3}}, {"form": "in place of Si, 1.3 Å from the plane", "such_places_per_nm2": 1.7, "r²SCAN": {"site_without_the_guest": {"neighbours": "4 Si at a mean 2.55 Å and 4 Ti at a mean 2.76 Å", "Voronoi_volume_A3": 15.9}, "guest_to_neighbours_A": {"Si": [2.37, 2.57, 2.58, 2.75, 2.89], "Ti": [2.68, 2.75, 2.87, 2.96]}, "guest_Voronoi_volume_A3": 16.3, "largest_move_of_the_host_A": 0.13, "guest_Bader_charge_e": 1.32, "guest_Hirshfeld_moment_muB": 0.0, "segregation_energy_eV": -0.25}}, {"form": "in place of Si, 3.4 Å from the plane", "such_places_per_nm2": 1.7, "r²SCAN": {"site_without_the_guest": {"neighbours": "6 Si at a mean 2.74 Å and 5 Ti at a mean 2.68 Å", "Voronoi_volume_A3": 14.2}, "guest_to_neighbours_A": {"Si": [2.57, 2.6, 2.7, 2.72, 2.73, 3.08, 3.14, 3.19], "Ti": [2.66, 2.75, 2.77, 2.79, 2.8]}, "guest_Voronoi_volume_A3": 14.6, "largest_move_of_the_host_A": 0.14, "guest_Bader_charge_e": 0.99, "guest_Hirshfeld_moment_muB": 0.0, "segregation_energy_eV": -0.23}}, {"form": "in place of Si, 1.4 Å from the plane", "such_places_per_nm2": 1.7, "r²SCAN": {"site_without_the_guest": {"neighbours": "4 Si at a mean 2.55 Å, 4 Ti at a mean 2.72 Å and 4 O at a mean 3.54 Å", "Voronoi_volume_A3": 15.7}, "guest_to_neighbours_A": {"Si": [2.53, 2.59, 2.63, 2.72, 2.86, 3.08], "Ti": [2.62, 2.75, 2.87, 2.88], "O": [3.12, 3.41, 3.74, 3.86]}, "guest_Voronoi_volume_A3": 16.4, "largest_move_of_the_host_A": 0.29, "guest_Bader_charge_e": 1.02, "guest_Hirshfeld_moment_muB": 0.0, "segregation_energy_eV": -0.1}}], "lowest_form": {"segregation_energy_eV": {"r²SCAN": -1.67, "PBEsol": -1.7, "RPBE": -1.41}, "agreement": "The methods agree on the sign. In r²SCAN, PBEsol and RPBE the interface binds the guest. They span 0.29 eV, or 17% of the largest."}, "cohesion": {"method": "The cell is parted between its two materials by 13 Å of vacuum, with a dipole correction, and relaxed. The change in the work of separation is the guest's energy on the faces less that in its lowest form at the interface (Rice and Wang's measure), so a positive one strengthens it and a negative one embrittles it. This is ideal brittle parting, with no plasticity, and it matters only as far as the guest gathers there. r²SCAN relaxed 6 of the potential's forms on the faces. The two materials stay joined at the cell's second interface.", "lab_check": "This sort missed its lab check, of the sign of a guest's effect on adhesion. With the guest in the lowest form that counted on either face, r²SCAN (in some cases r²SCAN+rVV10) had the right sign in 12 of 13 cases where it lowers a measured adhesion, and in 6 of 11 where it raises one (3 of 11 before we found values on oxides' faces unsound, and stopped counting them). With the guest kept on the wire's face those were 9 of 13 and 9 of 11. Most of the measurements are loose, and a bare face can be far more reactive than a real one.", "doubts": ["The bare oxygen-rich face is far more reactive than a real one, and the lowest way of pairing its oxygens wasn't searched for.", "Some of these results are doubtful; see the notes after them."], "with_the_guest_on_the_face_of_the_wire": {"form": "in place of Si, 1.8 Å beneath the outermost plane of the face of TiSi2, though open to the vacuum", "r²SCAN": {"site_without_the_guest": {"neighbours": "4 Si at a mean 2.64 Å and 4 Ti at a mean 2.74 Å"}, "guest_to_neighbours_A": {"Si": [2.55, 2.6, 2.61, 2.77], "Ti": [2.72, 2.8, 2.86, 2.98]}, "largest_move_of_the_host_A": 0.13, "guest_Bader_charge_e": 1.01, "guest_Hirshfeld_moment_muB": 0.0, "change_in_work_function_eV": 0.06, "segregation_energy_eV": -0.47}, "PBEsol": {"guest_Hirshfeld_moment_muB": 0.0}, "RPBE": {"guest_Hirshfeld_moment_muB": 0.0}, "change_in_work_of_separation_eV_per_guest": {"r²SCAN": 1.2, "PBEsol": 1.17, "RPBE": 1.0}, "at_this_coverage": {"r²SCAN": {"J_m2": 0.33, "percent_of_the_clean_work": 5.1}}, "agreement": "The methods agree on the sign. In r²SCAN, PBEsol and RPBE it raises the work of this parting, which may not be the easiest. They span 0.20 eV, or 17% of the largest."}, "with_the_guest_on_the_face_of_the_other_material": "No value is given. That parting may be the easier one.", "notes_on_the_results": {"doubts": ["In r²SCAN, on the faces, the cell without the guest is magnetic, which may be an artefact.", "The clean TiSi2 parts more easily within itself, so this isn't where the joint would break, and its own atoms may also gain by staying on the other face.", "So its faces are metastable, and the value of a guest that disturbs them is unsure by up to about 1.6 eV."]}}, "structure": {"about": "The lowest form at the interface, relaxed in r²SCAN, in Å, from the guest outwards. The interface is normal to z.", "cell": [[7.115, 4.132, 0.0], [-7.158, 4.132, 0.0], [-1.769, 0.437, 24.259]], "atoms": "Al 0.00 0.00 0.00; O 1.62 -0.13 0.71; O -0.12 1.81 -0.18; O -1.95 0.08 0.36; O -0.55 -1.44 1.51; Si 0.08 -0.78 -2.39; Si -2.09 -1.42 0.93; Si 2.47 -1.44 1.00; Si 0.15 2.83 1.09; Ti -2.39 1.91 -0.62; Ti -0.07 1.99 -2.46; O -0.73 2.19 2.30; O -2.22 -2.47 -0.33; Si 0.31 -1.96 2.82; Si 2.25 0.56 -2.66; O 2.75 -2.23 -0.39; O 1.76 -2.30 2.19; Si -2.44 0.58 -2.65; O 1.67 2.87 1.57; O 0.32 -0.81 3.94; Ti 2.45 -2.16 -2.43; O 2.14 0.93 3.39; Ti -2.45 -2.18 -2.51; O -3.05 -1.86 2.13; Si -0.04 -3.40 -2.57; Si -2.24 2.34 2.85; O -2.73 0.93 3.42; Si 2.59 2.35 2.79; O 4.03 -1.30 1.56; O -0.35 -3.27 3.45; Si 1.21 0.37 4.60; Ti -1.17 -0.08 -4.67; Si 1.17 1.34 -4.69; Si 1.15 -1.46 -4.67; Si 4.65 -0.75 -2.63; O 0.22 1.49 5.21; Si -4.66 -0.89 -2.65; Si -1.23 2.68 -4.67; Si -1.18 -2.78 -4.68; Si 5.74 0.17 -0.72; Si -3.62 0.39 4.66; Ti 3.53 -0.06 -4.76; Si -3.58 1.32 -4.70; Si -3.60 -1.46 -4.74; O -4.55 -0.77 4.04; O 2.13 -0.15 5.82; O -2.18 -2.58 5.27; O 4.84 -0.73 4.06; O -2.65 -0.13 5.84; O 6.79 0.15 0.61; Si 0.24 2.54 6.45; Ti 1.16 -0.06 -6.84; Si -2.12 -1.51 6.48; Si -1.19 1.35 -6.81; O -0.35 3.92 5.84; Si -1.25 -1.44 -6.83; O -4.59 1.52 5.26; Si 2.64 -1.53 6.47; O -0.61 -1.37 7.00; Si 1.11 2.69 -6.83; Si 1.21 -2.79 -6.82; Si 5.85 0.37 4.69; Ti -5.98 -0.06 -4.67; O 1.74 2.73 6.99; Ti -3.60 -0.05 -6.85; Si 3.51 -1.47 -6.85; Si 3.56 1.34 -6.86; O -0.64 2.05 7.70; O -3.00 2.74 7.00; O 1.76 -1.99 7.73; Si 0.25 -1.88 8.28; O -3.00 -1.99 7.73; Si -2.14 2.21 8.27; Si 2.60 2.24 8.28; Si -0.07 0.64 -8.98; Ti 5.90 -0.06 -6.82; Ti -0.01 -2.10 -8.96; O 2.15 0.87 8.97; Si -2.36 -0.72 -8.97; Si 2.39 -0.72 -8.97; O -2.62 0.85 8.97; Ti 2.34 2.04 -8.96; O 0.14 -0.75 9.46; Ti -2.41 2.03 -8.96; O -0.21 -3.26 8.97; Si -0.01 3.42 -8.95; Si 4.70 0.64 -8.99; Si -4.83 0.64 -8.98; O -2.25 3.36 9.44; O -4.63 -0.75 9.45; Ti 1.79 0.35 10.74; Si -0.66 -0.83 10.97; Si -0.04 -0.69 -11.10; Ti -2.96 0.35 10.75; Si -0.41 1.78 11.16; Si 2.34 0.61 -11.07; Ti -0.05 2.04 -11.15; Si -2.42 0.61 -11.07; Ti -0.56 -3.77 10.74; Ti 2.35 -2.09 -11.16; Ti -2.41 -2.09 -11.16; Si -0.02 -3.52 -11.07; Si -2.76 -2.36 11.15; Si 4.11 -0.83 10.95; Si 4.72 -0.70 -11.10; Si -4.80 -0.69 -11.10; Si -5.41 -0.83 10.96; Si -5.16 1.78 11.16"}, "run_times": ["relaxations with the learned potential PET-MAD, which propose the guest's sites, 3 runs (96 to 108 atoms): 78 to 368 s each on 16 vCPUs (AMD EPYC, Intel Xeon).", "r²SCAN relaxation, 23 runs (96 to 108 atoms): 93 to 2,286 s each on 8 vCPUs (AMD EPYC, AMD EPYC 9755, Intel Xeon).", "r²SCAN single point, with a search for lower electronic states, in the DFT code, 8 runs (96 to 108 atoms): 337 to 887 s each on 8 vCPUs (AMD EPYC, Intel Xeon).", "PBEsol stresses of the perfect crystal, for its lattice, in the DFT code (6 atoms): 76 s on 16 vCPUs (AMD EPYC).", "PBEsol single point, with a search for lower electronic states, in the DFT code, 4 runs (96 to 108 atoms): 206 to 542 s each on 8 vCPUs (AMD EPYC, Intel Xeon).", "RPBE stresses of the perfect crystal, for its lattice, in the DFT code (6 atoms): 59 s on 16 vCPUs (AMD EPYC).", "RPBE single point, with a search for lower electronic states, in the DFT code, 4 runs (96 to 108 atoms): 172 to 294 s each on 8 vCPUs (AMD EPYC, Intel Xeon).", "r²SCAN single point, with a search for lower electronic states, in the DFT code, in which at least one calculation stopped for want of memory (108 atoms): 582 s on 8 vCPUs (AMD EPYC).", "r²SCAN single point, with a search for lower electronic states, in the DFT code (108 atoms): 1,068 s on 16 vCPUs (Intel Xeon).", "r²SCAN single point, with a search for lower electronic states, in the DFT code (108 atoms): 41 s on one H200.", "r²SCAN single point, with a search for lower electronic states, in the DFT code, 4 runs (108 atoms): 34 to 38 s each on one H100.", "PBEsol single point, with a search for lower electronic states, in the DFT code, 2 runs (108 atoms): 29 to 33 s each on one H100.", "PBEsol single point, with a search for lower electronic states, in the DFT code (108 atoms): 22 s on one H200.", "RPBE single point, with a search for lower electronic states, in the DFT code, 2 runs (108 atoms): 24 to 26 s each on one H100.", "RPBE single point, with a search for lower electronic states, in the DFT code (108 atoms): 28 s on one H200."]}